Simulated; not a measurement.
{"formula": "NaSr4Sb3O12", "space_group": "P2_1/c", "property": "dielectric response", "method": {"name": "r²SCAN perturbation theory, at 0 K", "program": "dft", "known_error": "In our tests against measurements, in r²SCAN, electronic permittivities of main-group and closed-shell compounds were typically 4% too high (65 crystals), and static ones under 20 were 4% off (85, mostly measured at room temperature)."}, "notes": ["The indices and the reflectance, at normal incidence, hold well below the gap and above the vibrations, and the polarisability is by Clausius and Mossotti's relation. A single permittivity is a mean over directions, and the single index and the reflectance follow from the mean electronic permittivity. The principal indices are listed lowest first, and the birefringence is their spread.", "Tensors have x along a and y in the plane of a and b, and a Born tensor is that of the atom at its site's listed position, with a row for each direction of the field. An element's sites are numbered in the structure's order.", "The listed frequencies are harmonic, at Γ and transverse, with each degenerate set given once. Stability away from Γ wasn't calculated.", "The values leave out spin–orbit coupling.", "The remaining notes are on the crystal's structure and ground state.", "The gap in r²SCAN is typically 20 to 30% too narrow, by our tests."], "structure": {"cell": {"a": 8.119, "b": 8.103, "c": 11.453, "beta": 134.83}, "sites": [["Na", "2a", 0, 0, 0], ["Sr", "4e", 0.0268, 0.246, 0.2617], ["Sr", "4e", 0.4618, 0.7454, 0.7262], ["Sb", "2b", 0.5, 0, 0], ["Sb", "2c", 0, 0, 0.5], ["Sb", "2d", 0.5, 0, 0.5], ["O", "4e", 0.015, 0.7282, 0.0391], ["O", "4e", 0.2144, 0.5352, 0.9643], ["O", "4e", 0.2393, 0.5353, 0.4667], ["O", "4e", 0.2844, 0.0373, 0.7498], ["O", "4e", 0.3039, 0.0339, 0.2721], ["O", "4e", 0.4863, 0.2499, 0.0288]], "relaxed_in": "r²SCAN", "starting_structure": "a calculated one from the Materials Project"}, "values": {"static_permittivity": 18.1, "electronic_permittivity": 3.71, "ionic_permittivity": 14.4, "refractive_index": 1.92, "principal_refractive_indices": [1.922, 1.924, 1.929], "birefringence": 0.007, "reflectance_below_the_gap": 0.1, "electronic_polarisability_Å3_per_formula_unit": 30.2, "static_permittivity_tensor": [[18.0, 0, 0.7], [0, 18.8, 0], [0.7, 0, 17.6]], "electronic_permittivity_tensor": [[3.71, 0, -0.01], [0, 3.69, 0], [-0.01, 0, 3.71]], "born_charges_e": [{"site": "Na", "mean": 1.16, "tensor": [[1.16, -0.09, -0.07], [0.05, 1.16, -0.1], [0.07, 0.08, 1.16]]}, {"site": "Sr1", "mean": 2.51, "tensor": [[2.42, 0.24, 0.19], [0.21, 2.48, -0.18], [0.13, -0.13, 2.62]]}, {"site": "Sr2", "mean": 2.5, "tensor": [[2.63, -0.15, -0.2], [-0.21, 2.46, -0.17], [-0.24, -0.24, 2.4]]}, {"site": "Sb1", "mean": 4.72, "tensor": [[3.41, -0.07, -0.04], [-0.35, 5.4, 0.13], [-0.29, -0.28, 5.35]]}, {"site": "Sb2", "mean": 4.73, "tensor": [[5.37, -0.43, -0.23], [-0.09, 3.39, 0.09], [0.23, 0.34, 5.43]]}, {"site": "Sb3", "mean": 4.7, "tensor": [[5.39, 0.21, 0.32], [-0.28, 5.37, 0.29], [0.05, 0.02, 3.33]]}, {"site": "O1", "mean": -1.92, "tensor": [[-2.0, 0.01, 0.08], [0.03, -1.87, -0.17], [0.03, -0.1, -1.88]]}, {"site": "O2", "mean": -2.31, "tensor": [[-3.67, -0.02, -0.03], [0.01, -1.63, 0.06], [-0.05, 0.03, -1.62]]}, {"site": "O3", "mean": -1.92, "tensor": [[-1.89, 0.18, -0.13], [0.12, -1.93, -0.01], [-0.09, 0, -1.95]]}, {"site": "O4", "mean": -2.31, "tensor": [[-1.64, -0.01, -0.01], [-0.04, -1.62, -0.08], [0.01, -0.11, -3.66]]}, {"site": "O5", "mean": -1.9, "tensor": [[-1.93, 0.01, 0.04], [0.02, -1.91, 0.02], [0.1, 0.06, -1.86]]}, {"site": "O6", "mean": -2.3, "tensor": [[-1.58, 0.04, 0.07], [0.05, -3.65, 0.05], [0.08, 0.03, -1.68]]}], "infrared_active_frequencies_cm-1": [50, 77, 93, 96, 102, 108, 111, 113, 118, 124, 126, 130, 140, 141, 149, 150, 153, 154, 168, 169, 174, 210, 210, 212, 214, 220, 228, 229, 234, 241, 241, 242, 250, 253, 258, 268, 271, 277, 279, 289, 292, 299, 307, 321, 322, 332, 336, 339, 361, 375, 383, 386, 388, 403, 452, 457, 464, 551, 553, 559, 560, 563, 564, 755, 759, 760, 761, 765, 767], "permittivity_that_each_adds": [0.05, 0.33, 0.3, 0.01, 0.3, 0.27, 0.32, 0.33, 0.05, 0.18, 0.0, 0.05, 0.01, 0.39, 0.18, 0.49, 0.18, 0.12, 0.79, 0.81, 0.89, 0.0, 0.68, 0.28, 0.44, 0.42, 0.66, 0.12, 0.45, 0.87, 0.65, 0.03, 0.64, 0.35, 0.05, 0.1, 0.41, 0.26, 0.41, 0.0, 0.05, 0.22, 0.1, 0.07, 0.03, 0.03, 0.0, 0.01, 0.05, 0.14, 0.18, 0.03, 0.0, 0.01, 0.0, 0.01, 0.0, 0.16, 0.01, 0.04, 0.12, 0.02, 0.09, 0.05, 0.04, 0.0, 0.02, 0.03, 0.01], "other_optical_frequencies_cm-1": [78, 87, 90, 91, 111, 112, 121, 123, 131, 136, 138, 142, 150, 161, 169, 184, 189, 198, 228, 237, 240, 255, 261, 267, 326, 327, 339, 348, 361, 371, 390, 406, 416, 432, 440, 448, 491, 545, 548, 582, 585, 661, 729, 733, 734, 736, 743, 747], "highest_polar_longitudinal_frequency_cm-1": 791}, "measured": ["Measured on Sr4NaSb3O12 (cubic): static permittivity 8.36 (at 1 MHz)."], "ground_state": {"method": "r²SCAN", "program": "dft", "energy_above_hull_meV_per_atom": 15, "magnetic_order": "none"}, "notes_on_the_results": {"notes": ["Of the 14.4 that the ions add to the mean permittivity, 0.89 comes from the vibration at 174 cm⁻¹ (kinetic energy 38% Sb, 31% Sr, 20% O and 12% Na). The lowest vibration that adds 0.1 or more is at 77 cm⁻¹ (66% Sr, 17% O and 16% Sb), and adds 0.33. The polar vibrations' mean frequency, weighted by what each adds and taken over inverse squares, is 171 cm⁻¹.", "The lowest optical vibration's kinetic energy is 79% Sr and 12% O, and the highest one's 84% O and 16% Sb.", "The structure's symmetry forbids piezoelectricity."]}, "run_times": {"this_property": ["r²SCAN DFPT Γ-point phonons, permittivity and Born charges with their ground state (40 atoms, 3×3×3 k-mesh, further k-points of its own for the field's response): 5.3 min on 16 vCPUs (Intel Xeon)."]}}